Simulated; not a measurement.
{"formula": "RbMgAsS3", "space_group": "P2_1/m", "property": "spin–orbit splittings at the band edges", "method": {"name": "r²SCAN with spin–orbit coupling", "program": "dft", "known_error": "In our tests on 11 semiconductors with no atom heavier than tellurium, r²SCAN's split-off energies were typically 5% under the measured ones (in Carrier and Wei, arXiv:cond-mat/0403409), while its gaps are usually too narrow, and its spin splittings have had only one test against measurement (Sakano et al., arXiv:1205.3005)."}, "notes": ["The bands, and so the gap, were made self-consistent with spin–orbit coupling, with no atom moved.", "The crystal has an inversion, which with time reversal keeps every level twofold, so no band's spins are split.", "Coordinates of k are in the reciprocal axes of the conventional cell.", "The remaining notes are on the crystal's structure and ground state.", "The gap in r²SCAN+rVV10 is typically 20 to 30% too narrow, by our tests."], "structure": {"cell": {"a": 8.766, "b": 3.918, "c": 9.73, "beta": 109.34}, "sites": [["Rb", "2e", 0.2128, 0.25, 0.2436], ["As", "2e", 0.6639, 0.25, 0.1086], ["Mg", "2e", 0.1041, 0.25, 0.6151], ["S", "2e", 0.1419, 0.25, 0.8784], ["S", "2e", 0.5453, 0.25, 0.867], ["S", "2e", 0.807, 0.25, 0.4809]], "relaxed_in": "r²SCAN+rVV10", "starting_structure": "a guess, made by putting other elements into a known structure and scaling its cell"}, "values": {"r²SCAN_gap_without_the_coupling_eV": 1.55, "r²SCAN_gap_with_the_coupling_eV": 1.54, "valence_top_at": "near k = (0, 0.22, 0)", "conduction_bottom_at": "zone-boundary point k = (0.5, 0, 0)", "valence_spin_splitting_meV": 0, "valence_spin_splitting_coefficient_α_eV_Å": 0, "conduction_spin_splitting_meV": 0, "conduction_spin_splitting_coefficient_α_eV_Å": 0}, "ground_state": {"method": "r²SCAN+rVV10", "program": "dft", "energy_above_hull_meV_per_atom": 114, "magnetic_order": "none"}, "notes_on_the_results": {"notes": ["Without the coupling, neither edge is a threefold level that lies clear of the other bands, so no split-off energy is given."]}, "run_times": {"this_property": ["r²SCAN single point, 2 runs (12 atoms): 9 s (36 k-points) and 19 s (120 k-points) on 4 vCPUs (Intel Xeon).", "r²SCAN single point with band energies (12 atoms, 36 k-points, bands at 87 k-points): 13 s on 16 vCPUs (Intel Xeon).", "r²SCAN single point with band energies, 3 runs (12 atoms, 36 k-points): from 13 s (bands at 45 k-points) to 23 s (bands at 25 k-points) on 4 vCPUs (Intel Xeon), summing to 50 s.", "r²SCAN+SOC single point with band energies (12 atoms, 36 k-points, with a search for the band edges over many further k-points): 18 s on 16 vCPUs (Intel Xeon).", "Together these used 13 vCPU-minutes."]}}